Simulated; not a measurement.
{"formula": "Ca2TiPt4Ge3", "space_group": "P-4m2", "property": "Bader charges", "method": {"name": "r²SCAN, with Bader's analysis of the density", "program": "our DFT code", "known_error": "In our tests on over 100 crystals, our DFT code's and VASP's mean charges of an element differed by 0.01 e in the median, and by about 0.3 e at most, in perchlorates, where our DFT code's match a calculation with all the electrons."}, "notes": ["Sites are numbered by element in the order of the structure's list, and are given only where an element's atoms differ by 0.05 e or more.", "A Bader charge is not an oxidation state: in a salt it's usually smaller, and in an alloy it also counts how the atoms share the space.", "Our own script averages the atoms' charges, and gives any maximum of the density on a bond between two like atoms of a non-metal or metalloid to those atoms.", "Electrons between the atoms, as in an electride, count as an atom's unless the density has a maximum there.", "The values leave out spin–orbit coupling."], "values": {"mean_charges_e": {"Ca": 1.43, "Ti": 1.46, "Pt": -1.19, "Ge": 0.14}, "charges_of_unlike_sites_e": {"Pt1": -0.77, "Pt2": -0.76, "Pt3": -1.61, "Ge1": -0.01, "Ge2": 0.22}, "mean_basin_volumes_Å3": {"Ca": 13.2, "Ti": 10.9, "Pt": 24.4, "Ge": 16.9}}, "structure": {"cell": {"a": 4.09, "c": 11.068}, "sites": [["Ca", "2g", 0, 0.5, 0.2591], ["Ti", "1a", 0, 0, 0], ["Pt", "1c", 0.5, 0.5, 0.5], ["Pt", "1d", 0, 0, 0.5], ["Pt", "2g", 0, 0.5, 0.859], ["Ge", "1b", 0.5, 0.5, 0], ["Ge", "2g", 0, 0.5, 0.6374]], "relaxed_in": "r²SCAN", "starting_structure": "a calculated one from the Alexandria database"}, "ground_state": {"method": "r²SCAN", "program": "our DFT code", "energy_above_hull_meV_per_atom": 53, "magnetic_order": "none"}, "run_times": {"this_property": ["Our DFT code, r²SCAN single point with Bader charges (10 atoms, 432 k-points): 36 s on 4 vCPUs (AMD EPYC)."]}}